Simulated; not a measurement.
{"formula": "C2H5ClN4", "space_group": "P2_1/c", "property": "spin–orbit splittings at the band edges", "method": {"name": "r²SCAN with spin–orbit coupling", "program": "dft", "known_error": "In our tests on 11 semiconductors with no atom heavier than tellurium, r²SCAN's split-off energies were typically 5% under the measured ones (in Carrier and Wei, arXiv:cond-mat/0403409), while its gaps are usually too narrow, and its spin splittings have had only one test against measurement (Sakano et al., arXiv:1205.3005)."}, "notes": ["The bands, and so the gap, were made self-consistent with spin–orbit coupling, with no atom moved.", "The crystal has an inversion, which with time reversal keeps every level twofold, so no band's spins are split.", "Coordinates of k are in the reciprocal axes of the conventional cell.", "The remaining notes are on the crystal's structure and ground state.", "In a crystal of molecules, the gap in r²SCAN+rVV10 was typically 35 to 45% narrower than by G₀W₀ in our tests."], "values": {"r²SCAN_gap_without_the_coupling_eV": 4.48, "r²SCAN_gap_with_the_coupling_eV": 4.48, "valence_top_at": "near k = (0.25, 0, 0.42)", "conduction_bottom_at": "Γ", "valence_spin_splitting_meV": 0, "valence_spin_splitting_coefficient_α_eV_Å": 0, "conduction_spin_splitting_meV": 0, "conduction_spin_splitting_coefficient_α_eV_Å": 0}, "structure": {"cell": {"a": 7.156, "b": 8.112, "c": 8.963, "beta": 102.19}, "sites": [["C", "4e", 0.0728, 0.2279, 0.0904], ["C", "4e", 0.1599, 0.6111, 0.8784], ["H", "4e", 0.1515, 0.1219, 0.0623], ["H", "4e", 0.2792, 0.0925, 0.6903], ["H", "4e", 0.3032, 0.5674, 0.8804], ["H", "4e", 0.3261, 0.6699, 0.6003], ["H", "4e", 0.3316, 0.5945, 0.4306], ["N", "4e", 0.0025, 0.5314, 0.8204], ["N", "4e", 0.1177, 0.7405, 0.4355], ["N", "4e", 0.1398, 0.1346, 0.6594], ["N", "4e", 0.2427, 0.6172, 0.5049], ["Cl", "4e", 0.4779, 0.6076, 0.2361]], "relaxed_in": "r²SCAN+rVV10", "starting_structure": "a measured one from the Crystallography Open Database"}, "ground_state": {"method": "r²SCAN+rVV10", "program": "dft", "energy_above_hull_meV_per_atom": 291, "magnetic_order": "none"}, "notes_on_the_results": {"notes": ["Without the coupling, neither edge is a threefold level that lies clear of the other bands, so no split-off energy is given.", "The remaining notes are on the crystal's structure and ground state.", "Another structure of this formula, a measured one (COD 4504589) in space group P2_1/c too, made of separate Cl and C₂H₅N₄ groups whose atoms are bonded differently, lies 9 meV per atom below the crystal."]}, "run_times": {"this_property": ["r²SCAN single point, 2 runs (48 atoms): 10 s (24 k-points) and 28 s (72 k-points) on 16 vCPUs (Intel Xeon).", "r²SCAN single point with band energies, 3 runs (48 atoms, 24 k-points): from 7 s (bands at 40 k-points) to 23 s (bands at 74 k-points) on 16 vCPUs, summing to 38 s.", "r²SCAN+SOC single point with band energies (48 atoms, 24 k-points, with a search for the band edges over many further k-points): 17 s on 16 vCPUs (Intel Xeon).", "Together these used 25 vCPU-minutes."]}}